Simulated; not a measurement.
{"formula": "CaAu2Al", "space_group": "Pnma", "property": "relaxed structure and formation energy", "method": {"name": "r²SCAN", "program": "our DFT code", "known_error": "On alloys and other crystals with few anions or none in our tests, it missed measured formation enthalpies by 0.05 eV per atom and volumes by 1.5% on average. Its competing phases and elements may have used any of our builds. Put on one zero, their energies agreed within 0.13 meV per atom in nine of ten, but about one magnetic run in fifty ended in another state."}, "notes": ["A learned potential took the relaxation's first steps, and DFT finished it. No distortion of lower symmetry was looked for, except any that an order of spins or orbitals brings, so the crystal may be unstable against one.", "The values with spin–orbit coupling rest on a further run, with no atom moved. All the others leave it out. In our tests on six compounds, our DFT code and VASP differed by 0.01 eV per atom on average in the coupling's effect on the formation energy.", "The hull is built from a list of measured and predicted phases of these elements, in the same method. Most of those were relaxed by a learned potential and then loosely by DFT, which in a few left the potential's cell as it was.", "In our tests the cohesive energies of 22 transition metals missed by 0.4 eV per atom on average, and a compound carries its elements' errors in proportion.", "The states at the Fermi level are averaged over about 0.1 eV.", "The formation energy is relative to fcc Ca, fcc Au and fcc Al."], "structure": {"cell": {"a": 7.534, "b": 7.088, "c": 6.123}, "sites": [["Ca", "4c", 0.0213, 0.25, 0.1553], ["Au", "8d", 0.1813, 0.0515, 0.5776], ["Al", "4c", 0.3723, 0.25, 0.8493]], "relaxed_in": "r²SCAN", "before_relaxation": {"source": "a calculated one from the Open Quantum Materials Database", "space_group": "Pnma", "cell": {"a": 7.587, "b": 7.19, "c": 6.104}, "sites": [["Ca", "4c", 0.0218, 0.25, 0.152], ["Au", "8d", 0.1824, 0.0511, 0.5809], ["Al", "4c", 0.3746, 0.25, 0.8528]]}}, "values": {"formation_energy_eV_per_atom": -0.737, "energy_above_hull_meV_per_atom": 7, "cohesive_energy_eV_per_atom": 3.87, "band_gap_eV": 0.0, "states_at_fermi_level_per_eV_per_atom": 0.32, "unenhanced_sommerfeld_coefficient_mJ_per_K2_per_mol_of_atoms": 0.75, "density_g_per_cm3": 9.36, "volume_Å3_per_atom": 20.44, "magnetic_order": "none", "formation_energy_with_spin_orbit_eV_per_atom": -0.758, "band_gap_with_spin_orbit_eV": 0.0, "states_at_fermi_level_with_spin_orbit_per_eV_per_atom": 0.32, "dimensions_of_bonding": 3, "is_polar": false, "nearest_neighbours_Å": {"Au–Al": 2.59, "Ca–Au": 3.09}, "neighbours": {"Ca": "8 Au at 3.09 to 3.25 Å and 3 Al (1 at 3.23, 1 at 3.24 and 1 at 3.29 Å)", "Au": "3 Al (1 at 2.59, 1 at 2.61 and 1 at 2.76 Å), 4 Au (1 at 2.81, 1 at 2.98 and 2 at 3.31 Å) and 4 Ca at 3.09 to 3.25 Å", "Al": "6 Au (2 at 2.59, 2 at 2.61 and 2 at 2.76 Å) and 3 Ca (1 at 3.23, 1 at 3.24 and 1 at 3.29 Å)"}, "shortest_distances_of_other_pairs_Å": {"Ca–Ca": 3.94, "Al–Al": 3.96}, "lowest_mixture_of_other_formulas": [{"formula": "Ca2Au3Al2", "space_group": "Cmcm", "share_of_atoms": 0.438, "formation_energy_eV_per_atom": -0.752, "structure_is_by_analogy": true}, {"formula": "Ca2Au6Al3", "space_group": "R-3c", "share_of_atoms": 0.412, "formation_energy_eV_per_atom": -0.683, "structure_is_from": "OQMD"}, {"formula": "Ca4Au7Al", "space_group": "P1", "share_of_atoms": 0.15, "formation_energy_eV_per_atom": -0.778, "structure_is_from": "our own calculations"}], "energy_above_that_mixture_meV_per_atom": -10}, "notes_on_the_results": {"notes": ["The crystal lies 7 meV per atom above another structure of this formula, one from our own calculations in space group Pnma too but with its atoms arranged differently. That structure has a formation energy of −0.745 eV per atom and 21.3 Å³ per atom, and is listed with 16 atoms in its primitive cell. On its own mesh of k-points, that structure's gap is zero in r²SCAN.", "The relaxed crystal is itself among the listed phases, one from OQMD.", "No lower state came from starting with parallel spins."]}, "run_times": {"relaxation_and_ground_state": ["The learned potential PET-MAD, first guess at the structure, which DFT may not use (16 atoms): 28 s on 4 vCPUs (Intel Xeon).", "Our DFT code, r²SCAN single point, 5 runs (16 atoms): from 11 s (120 k-points, light settings) to 30 s (256 k-points) on 4 vCPUs, summing to 1.7 min.", "Our DFT code, r²SCAN relaxation (16 atoms, 120 k-points, 6 steps): 20 s on 16 vCPUs (AMD EPYC).", "Our DFT code, r²SCAN single point with band energies (16 atoms, 150 k-points, bands at 148 k-points): 44 s on 4 vCPUs (AMD EPYC).", "Our DFT code, r²SCAN single point with density of states (16 atoms, 54 k-points, 432-point k-mesh for the density of states): 2.0 min on 4 vCPUs (AMD EPYC 7R43).", "Our DFT code, r²SCAN+SOC single point with density of states (16 atoms, 54 k-points, 432-point k-mesh for the density of states): 5 s on one H100 GPU.", "Together these used 25 vCPU-minutes and 5 s of an H100."]}}